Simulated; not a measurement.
{"property": "cleavage", "host": "Sb", "host_structure": "A7", "plane": "(0 0 0 1)", "series": ["The cleavage of A7 Sb", "The cleavage of A7 crystals on (0 0 0 1)"], "definition": "The work of separation is the energy to part the crystal at a cut, per unit area, and so is the sum of the two new faces' energies. The rigid one moves the two sides apart with no atom relaxed, and the traction is its slope with the opening. The cut is the one with the lowest relaxed work that was found in the plane's own cell, and the lowest work also counts any wider cell that was searched. Griffith's toughness is the stress intensity at which a sharp mode-I crack on this plane releases the lowest work, by anisotropic elasticity in plane strain. It is given as a range over the directions of the crack's front. It leaves out lattice trapping and plastic flow, so a ductile metal's real toughness is far higher. The z axis is the plane's normal, so a slab's upper face is (0 0 0 1).", "method": "r²SCAN in VASP 6.6.1 (a patched build), on 10 atoms that are 19.4 Å thick, in a cell of 4.34 × 4.34 Å at 60°, with about 12.5 Å of vacuum once they're apart. The learned potential PET-MAD ranked 2 cuts of the plane's own cell, and searched the lowest for other forms, in 34 relaxations from shakes and bursts of heat. It searched 1 doubled cell and the 2×2 one likewise, for reconstructions and stepped cuts, in 224 more. r²SCAN then relaxed the starts that are listed, and every value and structure here is DFT's. No atom was added or removed, and a reconstruction of a longer period would be missed. Proposed forms in which a layer peels off, or a whole dense plane of a clean face slides onto other sites, were left out, since in a metastable crystal they begin another phase. The slab's middle, with 2 of its atoms, was held as in the crystal. The rest was relaxed on 64 k-points, and the energy is on 169 k-points, with Methfessel–Paxton smearing of 0.16 eV and, where its faces differ, a dipole correction. A relaxation had that only if the slab has a gap and its two vacuum levels differ by over 1 eV. The closed cell has the same points in the plane, and its cut was opened by lengthening its third vector, with fewer points along that as it opens, which can move the curve's tail by up to 3% of the work. All values are from plane waves to 600 eV and the PAW dataset Sb_d_GW. Stresses were corrected for the basis's Pulay stress. The clean cells were run without spin. PBEsol, RPBE and r²SCAN+rVV10 repeated the key energies, and the traction at r²SCAN's peak, as single points on its structures, strained to their own lattices, but for r²SCAN+rVV10, which is on r²SCAN's. The other functionals had the starting moments of r²SCAN's magnetic states, and tried no others. Bader's charges are from critic2. Neighbours are listed out to 3.57 Å, or to 1.22 times the nearest one's distance if that is more, and gaps are those on the k-mesh. There is no spin–orbit coupling, zero-point motion or temperature.", "known_errors": "The main method missed its check against published measurements, most of them taken from abstracts or at second hand: Griffith's toughness was off by 64% (1.3 MPa√m) at the median of 12 measured planes of metallic crystals, and too low in 9, as plastic flow adds to the real one, and the order was right in 60% of the pairs whose measurements differ by over 30%. The plane of lowest toughness was one that is seen to cleave most readily in 36 of 47 crystals. In a sample of planes, a finer k-mesh or a thicker slab moved the work by under 1%, but by 3% where a face reconstructs deeply. Single points in a second code, our DFT code, on the same structures gave most works within 2%, and all within about 4%. With dispersion a slab still attracts its images: twice the vacuum raised such functionals' works by up to 0.013 J/m², which is 3% of a layered crystal's. A harder search of the wider cells was then added wherever a wider form competes, except in metallic elements, but such a plane may have a still lower one. The traction is that of the cut of the lowest rigid work, and on the learned potential another cut's peak is over 10% lower in 4% of planes.", "rigid_work_of_separation_J_per_m2": {"r2SCAN": 0.298, "PBEsol": 0.551, "RPBE": 0.081, "r2SCAN+rVV10": 0.59}, "relaxed_work_of_separation_J_per_m2": {"r2SCAN": 0.298, "PBEsol": 0.56, "RPBE": 0.078, "r2SCAN+rVV10": 0.593}, "agreement_on_the_lowest_work": "The methods span 0.515 J/m², or 135% of their mean size.", "peak_traction_GPa": {"r2SCAN": 1.53, "PBEsol": 3.45, "RPBE": 0.77, "r2SCAN+rVV10": 2.41}, "agreement_on_the_traction": "The methods span 2.68 GPa, or 131% of their mean size.", "opening_at_the_peak_r2SCAN_ang": 0.6, "Griffith_toughness_r2SCAN_MPa_sqrt_m": [0.112, 0.115], "stiffness_along_the_normal_r2SCAN_GPa": 37, "cut": {"bonds_broken_in_the_cell": "3 Sb–Sb of 3.45 Å", "outermost_atoms": "1 Sb on both faces", "gap_between_its_atomic_planes_ang": 2.37, "bonds_broken_per_nm2": 18.4, "rigid_work_per_broken_bond_r2SCAN_eV": 0.1}, "perfect_crystal_r2SCAN": {"space_group": "R-3m (166)", "conventional_cell_to_which_the_indices_refer": {"a_ang": 4.343, "c_ang": 11.626, "gamma": 120.0}, "atoms": [{"element": "Sb", "neighbours_ang": "3 Sb at 2.925, 3 Sb at 3.451", "bader_charge_e": 0.0}]}, "rigid_opening_r2SCAN": {"columns": ["opening_ang", "energy_J_per_m2", "traction_GPa"], "rows": ["0 | 0.0 | -0.01", "0.15 | 0.008 | 0.92", "0.3 | 0.025 | 1.34", "0.45 | 0.048 | 1.52", "0.6 | 0.071 | 1.53", "0.73 | 0.091 | 1.5", "0.8 | 0.101 | 1.52", "1.05 | 0.137 | 1.33", "1.4 | 0.18 | 1.13", "1.9 | 0.227 | 0.77", "2.6 | 0.268 | 0.39", "3.6 | 0.29 | 0.12", "apart | 0.298 | –"]}, "starts_on_the_coarser_mesh_r2SCAN": [{"start": "the rigid cut", "work_J_per_m2": 0.3, "ended": "as the one given"}, {"start": "a shake of the best", "work_J_per_m2": 0.3}], "relaxed_slab_r2SCAN": {"work_function_eV": 4.22, "outermost_atoms_of_either_face": [{"element": "Sb", "depth_ang": 0.0, "moved_outwards_ang": 0.02, "moved_sideways_ang": 0.0, "neighbours_ang": "3 Sb at 2.923", "bader_charge_e": -0.02}, {"element": "Sb", "depth_ang": 1.5, "moved_outwards_ang": 0.02, "moved_sideways_ang": 0.0, "neighbours_ang": "3 Sb at 2.923, 3 Sb at 3.462", "bader_charge_e": 0.02}], "structure": {"cell_ang": [[4.343, 0.0, 0.0], [2.172, 3.761, 0.0], [0.0, 0.0, 29.5]], "atoms_ang": ["Sb -2.172 -1.254 6.233", "Sb 2.172 1.254 7.736", "Sb 0.000 0.000 10.122", "Sb 4.343 2.508 11.621", "Sb 2.172 1.254 14.000", "Sb 6.515 3.761 15.505", "Sb 4.343 2.508 17.885", "Sb 8.687 5.015 19.383", "Sb 6.515 3.761 21.770", "Sb 10.858 6.269 23.273"]}}, "run_times": ["r²SCAN relaxation of the crystal, in VASP (2 atoms): 764 s on 16 vCPUs (AMD EPYC).", "a search of cuts and their faces on the learned potential PET-MAD (10 atoms): 58 s on 16 vCPUs (Intel Xeon).", "r²SCAN relaxation of a slab, in VASP (10 atoms): 425 s on 16 vCPUs (Intel Xeon).", "r²SCAN relaxation of a slab, from a shake, in VASP (10 atoms): 1,591 s on 16 vCPUs (AMD EPYC).", "r²SCAN single point of the closed cell, in VASP (10 atoms): 373 s on 16 vCPUs (Intel Xeon).", "r²SCAN single point of a slab, in VASP, 2 runs (10 atoms): 422 to 452 s each on 16 vCPUs (Intel Xeon).", "r²SCAN single point of a partly opened cut, in VASP, 11 runs (10 atoms): 295 to 530 s each on 16 vCPUs (AMD EPYC, Intel Xeon).", "PBEsol relaxation of the crystal, in VASP (2 atoms): 199 s on 16 vCPUs (AMD EPYC).", "PBEsol single point of the closed cell, in VASP (10 atoms): 153 s on 16 vCPUs (Intel Xeon).", "PBEsol single point of a slab, in VASP, 2 runs (10 atoms): 187 to 233 s each on 16 vCPUs (AMD EPYC).", "PBEsol single point of a partly opened cut, in VASP (10 atoms): 205 s on 16 vCPUs (AMD EPYC).", "RPBE relaxation of the crystal, in VASP (2 atoms): 324 s on 16 vCPUs (AMD EPYC).", "RPBE single point of the closed cell, in VASP (10 atoms): 302 s on 16 vCPUs (AMD EPYC).", "RPBE single point of a slab, in VASP, 2 runs (10 atoms): 261 to 298 s each on 16 vCPUs (AMD EPYC).", "RPBE single point of a partly opened cut, in VASP (10 atoms): 299 s on 16 vCPUs (AMD EPYC).", "r²SCAN+rVV10 single point of the closed cell, in VASP (10 atoms): 389 s on 16 vCPUs (AMD EPYC).", "r²SCAN+rVV10 single point of a slab, in VASP, 2 runs (10 atoms): 390 to 440 s each on 16 vCPUs (AMD EPYC).", "r²SCAN+rVV10 single point of a partly opened cut, in VASP (10 atoms): 495 s on 16 vCPUs (Intel Xeon).", "a search of faces in a wider cell on the learned potential PET-MAD, 2 runs (20 to 40 atoms): 102 to 425 s each on 16 vCPUs (AMD EPYC, Intel Xeon).", "r²SCAN phonons and stiffness of the unstrained crystal, in VASP (32 atoms): 14,512 s on 32 vCPUs (AMD EPYC)."]}